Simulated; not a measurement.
{"formula": "Ca2Pd5As2", "space_group": "P4/mmm", "property": "orbital make-up of the electronic states", "method": {"name": "r²SCAN, with Löwdin's projections of the states", "program": "our DFT code", "known_error": "In our tests on 61 crystals, our DFT code and VASP agreed within 0.05 eV on a centre and 1 point on a share nine times in ten, but another choice of orbitals often changes a share by 10 to 60% of itself, and typically moves a centre by 0.1 eV, or by 0.3 for an early metal's d and 0.7 for a metal's p."}, "notes": ["Our DFT code projects the states on free atoms' orbitals, made orthogonal by Löwdin's method, and our own script averages over energy, so counts and shares are approximate.", "A shell's centre is the mean energy of the middle 80% of its filled states, over all its element's atoms, and its marks are the means around their 10% and 90% points. Its count includes its share of the bonds, so a formally empty shell has one too.", "Energies are from the Fermi level, and states are counted down to −12 eV, or −17 for As 4s and As 4p. A shell may have gaps between its marks, so its centre is a mean and needn't be a level. Weight in a distant band can pull a mark far out, and the centre too.", "Densities of states are of both spins, and are converged to about 5%, except beside narrow peaks and in dips. Those at the Fermi level are averaged over about 0.1 eV, so beside a steep edge they take in its tail.", "The rest of the states lies in shells that aren't named, such as most elements' outer s, or in no orbital, as between the atoms. Most metals' empty p shells aren't projected on, so their neighbours' counts and shares take in part of that weight.", "The empty d shell of Ca is projected on for the shares, and not for the counts.", "The d shell of Ca is wide enough to take in part of the neighbours' states, so its weight at the Fermi level can be too high."], "values": {"filled_shells": {"Pd 4d": {"electrons_per_atom": 9.4, "centre_eV": -2.95, "lower_mark_eV": -4.6, "upper_mark_eV": -1.5}, "As 4s": {"electrons_per_atom": 1.6, "centre_eV": -11.94, "lower_mark_eV": -13.4, "upper_mark_eV": -5.7}, "As 4p": {"electrons_per_atom": 3.8, "centre_eV": -4.21, "lower_mark_eV": -6.5, "upper_mark_eV": -0.7}}, "states_at_the_fermi_level_per_eV_per_atom": 0.34, "mean_states_per_eV_per_atom_in_ranges_from_the_fermi_level": {"−1.5 to 0 eV": 0.54, "−0.3 to 0 eV": 0.44, "0 to 0.3 eV": 0.27, "0 to 1.5 eV": 0.28}, "shares_at_the_fermi_level_percent": {"Pd 4d": 43, "As 4p": 27, "Ca 3d": 11, "As 4s": 1, "the rest": 17}, "states_at_the_fermi_level_per_eV_per_atom_of_its_element": {"Ca 3d": 0.18, "Pd 4d": 0.27, "As 4s": 0.021, "As 4p": 0.42}}, "structure": {"cell": {"a": 4.298, "c": 8.786}, "sites": [["Ca", "1a", 0, 0, 0], ["Ca", "1b", 0, 0, 0.5], ["Pd", "1c", 0.5, 0.5, 0], ["Pd", "4i", 0, 0.5, 0.2248], ["As", "2h", 0.5, 0.5, 0.3579]], "relaxed_in": "r²SCAN", "starting_structure": "a calculated one from the Alexandria database"}, "ground_state": {"method": "r²SCAN", "program": "our DFT code", "energy_above_hull_meV_per_atom": 46, "magnetic_order": "none"}, "notes_on_the_results": {"notes": ["Within 1.5 eV of the Fermi level the density of states, per eV and atom and averaged over about 0.1 eV, is highest (0.88) at −1.35 eV. Within 1.5 eV of the Fermi level it is lowest (0.24) at +1.30 eV."]}, "run_times": {"this_property": ["Our DFT code, r²SCAN single point with density of states, 2 runs (9 atoms, 256 k-points, 1,800-point k-mesh for the density of states): 14 to 15 s each on 16 vCPUs (AMD EPYC).", "Of these, the runs added for the analysis of the shells (methods run: r²SCAN) used 4.0 vCPU-minutes.", "Of these, the runs added for the analysis of the Fermi level (methods run: r²SCAN) used 3.7 vCPU-minutes.", "A calculation may also rest on runs that weren't added for it."]}}